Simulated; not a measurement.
{"material": "amorphous SiO₂/largely crystalline HfO₂ with an oxide layer of 50% Mg and 50% Sc", "family": "dipole layers between amorphous silica and largely crystalline hafnia", "design": {"dopant": "Sc", "codopant": "Mg", "share": 50}, "added_cations_1e14_per_cm2": {"Mg": 3.63, "Sc": 3.63}, "method": "Learned potentials made this structure. NEP89 quenched the two films, and PET-MAD relaxed them, and then, with every mass set to 25 u, melted the middle of the stack at 5000 K, held it at 3200 K for 4.5 ps, cooled it to 1400 K in 9 ps and then to 100 K, and relaxed it. r²SCAN at 500 eV (PAW, Γ point, dipole correction) then relaxed it for up to 12 steps, towards 0.12 eV/Å. Atoms tagged 0 stayed where the potentials put them, and those tagged 2 moved as one body. The undoped stacks' and crystalline oxides' values were calculated beforehand in the DFT code, with the same PAW files. A threshold shift is the vacuum step of a blank, which is the same stack with a layer of HfO₂, less this stack's.", "check_against_measurements": "This method missed its check: for six elements, differences between mean shifts were 0.32 V off, where 0.25 was allowed and predicting no change gives 0.44. That supports a large change's direction, and not its size. The other quantities are unchecked. Measured with Sc alone, in other stacks: −0.05 V for a whole film of its oxide, with fixed charge taken out (Adachi et al., ECS Transactions 11(4), 157, 2007).", "limits": "There is no silicon channel, gate metal or fixed charge, and the layer was put at the interface by hand. The potentials have no explicit long-range electrostatics. PET-MAD's energies favour large dipoles more than r²SCAN's do, so it probably exaggerates differences between layers. The slab's free faces can set its gap. The melt's height is fixed by an assumed volume for each oxide, which the added thickness mostly repeats.", "note": "This is one small glass. Its step scatters from glass to glass by 0.6 to 1.2 V, depending on the layer, so only the mean of many is a prediction. A state's shares are as the DFT code divides it among the atoms, and another division would give other shares.", "zero_of_the_shifts": "The blank only adds HfO₂ to HfO₂, which should shift nothing, yet its vacuum step lies 0.26 ± 0.05 V from that of the stack with no layer, for an unknown cause. So the zero of these shifts is unsure by about that much, and those from the blank were mostly more negative than the measured ones.", "threshold_shift_of_all_cells_V": {"mean": -0.277, "standard_error": 0.072, "cells": 128, "mean_from_the_stack_with_no_layer": -0.012}, "r2SCAN": {"vacuum_step_hafnia_less_silica_eV": -1.634, "slab_gap_eV": 3.957, "highest_filled_state_shares": {"O": 0.93, "Si": 0.01, "Hf": 0.01, "Sc": 0.05, "Mg": 0.0}, "lowest_empty_state_shares": {"O": 0.44, "Si": 0.0, "Hf": 0.46, "Sc": 0.09, "Mg": 0.01}, "threshold_shift_V": -0.006, "largest_force_left_eV_per_angstrom": 0.108, "dopants": {"Mg": {"effective_coordination_number": 4.04, "oxygen_bond_angstrom": 2.009, "share_of_its_oxygens_on_Si": 0.57, "share_of_its_oxygens_on_Hf": 0.5}, "Sc": {"effective_coordination_number": 4.12, "oxygen_bond_angstrom": 2.052, "share_of_its_oxygens_on_Si": 0.5, "share_of_its_oxygens_on_Hf": 0.44}}, "Si_O_Si_bridges": 42, "oxygens_on_one_Si": 12, "O_O_bonds": 0}, "HSE06_on_that_structure": {"vacuum_step_hafnia_less_silica_eV": -1.76, "slab_gap_eV": 4.91}, "structure_from_the_learned_potentials": {"cell_angstrom": [10.5, 10.5, 28.0], "elements": "O O Si O Si O Si O O O O Si O Si O O Si O O O O O O Si O O O O Si O O O Si Si Si O O Si O O Si O Si O O Si Si O O Si O Si Si O Si Si O O O O O O O O O O O Si O O Si Si O O Hf Hf O O O Hf Hf O O O O Hf Hf O Hf O Hf Hf O O O O O O O Hf Hf O O O O O O O O O Hf Hf O O O Hf Hf O O Hf O Hf O O O O Hf O Hf Hf O Hf Hf O O O O O Hf O Hf O O O Sc Mg Sc O O O O O Mg O O O Sc Mg Sc O O Mg", "tags": "000011001110110101010000001100001000010110110011101011110100011001001010111221221112122122212111212211112111122112121222212221112221122212121221111111111111111111", "positions_angstrom": [[2.664, 7.051, 7.256], [5.564, 3.476, 7.728], [6.219, 0.589, 6.758], [2.446, 10.055, 8.668], [5.067, 4.345, 11.461], [8.88, 0.565, 9.835], [6.163, 3.412, 6.227], [1.375, 8.033, 5.224], [6.542, 0.318, 13.217], [6.695, 6.711, 9.804], [0.184, 6.975, 11.973], [8.824, 4.387, 7.045], [4.54, 5.846, 11.313], [7.288, 10.045, 14.406], [7.292, 1.156, 7.87], [9.281, 6.962, 9.681], [5.41, 6.345, 5.734], [4.171, 7.381, 9.446], [6.736, 7.254, 5.425], [0.468, 9.811, 10.203], [0.376, 8.959, 7.475], [8.032, 5.595, 7.725], [9.531, 3.603, 8.286], [0.558, 3.048, 8.308], [3.46, 4.846, 8.306], [6.916, 9.828, 6.023], [4.476, 3.776, 12.868], [6.274, 0.142, 10.113], [0.179, 8.973, 5.877], [4.008, 6.889, 5.04], [3.392, 2.081, 8.328], [5.607, 4.732, 5.41], [0.462, 3.91, 10.931], [7.649, 8.38, 6.215], [3.836, 6.4, 8.184], [9.908, 4.815, 5.905], [5.872, 1.86, 5.761], [9.736, 10.412, 11.027], [5.21, 6.528, 7.332], [1.342, 7.634, 9.524], [7.834, 3.37, 11.496], [7.77, 8.082, 7.826], [5.308, 7.039, 10.548], [8.805, 9.282, 11.784], [9.162, 8.438, 5.578], [3.307, 0.58, 7.706], [7.957, 6.816, 8.787], [6.571, 10.359, 15.798], [1.248, 3.892, 12.331], [0.934, 4.253, 5.799], [0.725, 5.257, 10.094], [4.21, 3.451, 8.592], [7.386, 1.073, 9.488], [3.83, 1.423, 13.809], [1.146, 9.129, 8.911], [5.64, 7.82, 13.499], [0.987, 2.714, 5.178], [4.548, 3.447, 10.21], [1.383, 4.032, 7.329], [1.86, 5.415, 5.166], [4.829, 0.07, 7.454], [0.944, 2.79, 9.86], [7.406, 2.56, 10.181], [2.594, 0.757, 6.251], [7.766, 3.491, 6.246], [10.24, 1.008, 12.122], [0.278, 0.039, 5.37], [2.464, 6.873, 5.636], [5.723, 8.037, 11.808], [0.528, 1.597, 7.559], [0.252, 6.782, 10.372], [1.073, 1.298, 6.029], [2.795, 6.403, 15.54], [10.094, 8.679, 17.142], [9.186, 5.052, 18.676], [2.399, 8.647, 22.54], [0.929, 8.65, 21.146], [2.499, 2.703, 17.589], [8.9, 8.658, 20.939], [2.401, 1.645, 22.539], [8.956, 8.768, 18.777], [5.226, 3.199, 15.454], [7.29, 5.435, 18.147], [1.253, 10.398, 22.96], [7.723, 2.612, 12.941], [2.4, 5.143, 22.537], [10.317, 3.396, 21.424], [1.614, 1.16, 15.681], [7.654, 5.149, 22.524], [3.698, 6.896, 22.909], [5.063, 6.898, 21.434], [0.872, 10.335, 17.084], [3.697, 10.396, 22.914], [7.688, 0.087, 18.669], [1.8, 8.928, 15.964], [4.62, 8.523, 17.2], [8.9, 1.648, 20.942], [5.018, 5.341, 16.759], [0.932, 5.146, 21.141], [5.061, 10.397, 21.436], [4.204, 5.015, 14.954], [4.558, 8.807, 14.05], [4.806, 10.342, 19.322], [4.803, 7.067, 19.35], [3.646, 8.651, 20.953], [9.728, 6.898, 19.229], [7.789, 2.938, 17.902], [4.968, 3.163, 19.173], [4.799, 1.26, 17.204], [6.175, 8.648, 21.14], [5.064, 3.396, 21.433], [0.813, 3.166, 16.373], [10.076, 3.371, 19.339], [6.178, 1.646, 21.147], [9.384, 3.913, 11.426], [10.319, 6.898, 21.422], [3.334, 8.571, 18.888], [8.95, 6.901, 22.892], [6.507, 10.395, 22.958], [7.652, 8.649, 22.525], [8.903, 5.149, 20.938], [5.876, 6.793, 17.795], [1.253, 3.398, 22.96], [8.949, 10.4, 22.902], [3.649, 1.644, 20.953], [2.555, 3.618, 15.04], [3.54, 1.858, 15.647], [2.391, 10.396, 18.395], [7.655, 1.646, 22.529], [10.315, 10.4, 21.426], [3.698, 3.393, 22.909], [6.044, 10.093, 17.643], [8.984, 1.672, 18.804], [6.178, 5.149, 21.139], [6.508, 3.401, 22.954], [1.256, 6.895, 22.955], [7.213, 8.286, 17.812], [8.948, 3.399, 22.895], [1.019, 7.076, 16.435], [3.649, 5.143, 20.953], [3.635, 1.664, 18.858], [0.931, 1.648, 21.144], [6.509, 6.899, 22.953], [10.2, 10.378, 19.208], [10.212, 5.15, 13.535], [5.729, 2.108, 13.545], [5.98, 3.568, 17.482], [0.104, 5.02, 17.126], [7.167, 8.41, 13.96], [6.67, 4.491, 11.562], [8.563, 5.997, 13.224], [8.86, 10.413, 14.524], [2.696, 2.855, 13.045], [1.973, 7.404, 18.262], [10.209, 1.628, 17.19], [10.208, 3.316, 14.693], [9.259, 7.766, 13.249], [6.845, 9.724, 11.615], [9.384, 1.676, 13.706], [5.402, 6.312, 14.016], [0.012, 6.81, 14.722], [3.524, 8.289, 15.478]]}, "structure_after_r2SCAN": {"cell_angstrom": [10.5, 10.5, 28.0], "elements": "O O Si O Si O Si O O O O Si O Si O O Si O O O O O O Si O O O O Si O O O Si Si Si O O Si O O Si O Si O O Si Si O O Si O Si Si O Si Si O O O O O O O O O O O Si O O Si Si O O Hf Hf O O O Hf Hf O O O O Hf Hf O Hf O Hf Hf O O O O O O O Hf Hf O O O O O O O O O Hf Hf O O O Hf Hf O O Hf O Hf O O O O Hf O Hf Hf O Hf Hf O O O O O Hf O Hf O O O Sc Mg Sc O O O O O Mg O O O Sc Mg Sc O O Mg", "tags": "000011001110110101010000001100001000010110110011101011110100011001001010111221221112122122212111212211112111122112121222212221112221122212121221111111111111111111", "positions_angstrom": [[2.664, 7.051, 7.256], [5.564, 3.476, 7.728], [6.219, 0.589, 6.758], [2.446, 10.055, 8.668], [5.1, 4.277, 11.431], [8.764, 0.236, 9.729], [6.163, 3.412, 6.227], [1.375, 8.033, 5.224], [6.978, 0.202, 13.335], [6.721, 6.74, 9.823], [0.224, 6.944, 11.916], [8.824, 4.387, 7.045], [4.569, 5.776, 11.301], [7.523, 9.68, 14.475], [7.292, 1.156, 7.87], [9.324, 6.918, 9.635], [5.41, 6.345, 5.734], [4.177, 7.358, 9.464], [6.736, 7.254, 5.425], [0.477, 9.735, 10.2], [0.376, 8.959, 7.475], [8.032, 5.595, 7.725], [9.531, 3.603, 8.286], [0.558, 3.048, 8.308], [3.46, 4.846, 8.306], [6.916, 9.828, 6.023], [4.512, 3.661, 12.826], [6.205, 0.3, 10.266], [0.179, 8.973, 5.877], [4.008, 6.889, 5.04], [3.392, 2.081, 8.328], [5.607, 4.732, 5.41], [0.513, 3.879, 10.92], [7.649, 8.38, 6.215], [3.836, 6.4, 8.184], [9.908, 4.815, 5.905], [5.872, 1.86, 5.761], [9.653, 10.202, 10.954], [5.21, 6.528, 7.332], [1.381, 7.591, 9.479], [7.891, 3.338, 11.453], [7.77, 8.082, 7.826], [5.313, 6.996, 10.557], [8.765, 9.061, 11.727], [9.162, 8.438, 5.578], [3.307, 0.58, 7.706], [7.974, 6.815, 8.782], [6.884, 10.124, 15.853], [1.294, 3.79, 12.316], [0.934, 4.253, 5.799], [0.778, 5.213, 10.071], [4.21, 3.451, 8.592], [7.382, 1.029, 9.484], [3.922, 1.164, 13.501], [1.168, 9.095, 8.894], [5.591, 7.694, 13.535], [0.987, 2.714, 5.178], [4.542, 3.388, 10.201], [1.383, 4.032, 7.329], [1.86, 5.415, 5.166], [4.829, 0.07, 7.454], [0.956, 2.75, 9.849], [7.644, 2.511, 10.113], [2.594, 0.757, 6.251], [7.766, 3.491, 6.246], [10.045, 0.878, 12.008], [0.278, 0.039, 5.37], [2.464, 6.873, 5.636], [5.675, 7.974, 11.853], [0.528, 1.597, 7.559], [0.292, 6.74, 10.33], [1.073, 1.298, 6.029], [2.699, 5.887, 15.417], [10.064, 8.136, 16.991], [9.1, 4.446, 18.503], [2.33, 8.067, 22.354], [0.86, 8.07, 20.96], [2.46, 2.182, 17.426], [8.83, 8.078, 20.753], [2.332, 1.065, 22.353], [8.9, 8.21, 18.602], [5.234, 2.728, 15.34], [7.204, 4.908, 17.973], [1.184, 9.818, 22.774], [7.691, 2.581, 12.876], [2.331, 4.563, 22.351], [10.248, 2.816, 21.238], [1.638, 0.638, 15.489], [7.584, 4.569, 22.338], [3.629, 6.316, 22.724], [4.994, 6.318, 21.248], [0.835, 9.808, 16.878], [3.628, 9.816, 22.729], [7.608, -0.461, 18.602], [1.792, 8.379, 15.855], [4.583, 7.99, 17.029], [8.831, 1.068, 20.756], [4.918, 4.832, 16.65], [0.863, 4.566, 20.955], [4.992, 9.817, 21.25], [4.135, 4.6, 14.844], [4.599, 8.757, 14.146], [4.762, 9.788, 19.148], [4.776, 6.526, 19.174], [3.576, 8.071, 20.768], [9.636, 6.322, 19.03], [7.823, 2.486, 17.76], [4.959, 2.552, 18.965], [4.649, 0.583, 16.951], [6.106, 8.069, 20.954], [4.995, 2.817, 21.248], [0.805, 2.637, 16.218], [10.041, 2.79, 19.168], [6.108, 1.066, 20.961], [9.44, 3.893, 11.435], [10.249, 6.318, 21.236], [3.285, 8.036, 18.71], [8.881, 6.321, 22.706], [6.438, 9.816, 22.772], [7.583, 8.069, 22.34], [8.834, 4.57, 20.753], [5.82, 6.292, 17.608], [1.184, 2.818, 22.774], [8.879, 9.82, 22.716], [3.58, 1.064, 20.767], [2.549, 3.141, 14.894], [3.538, 1.337, 15.374], [2.306, 9.846, 18.251], [7.586, 1.066, 22.344], [10.246, 9.82, 21.241], [3.628, 2.813, 22.724], [6.007, 9.554, 17.495], [8.943, 1.106, 18.62], [6.108, 4.569, 20.954], [6.439, 2.821, 22.769], [1.186, 6.315, 22.769], [7.186, 7.769, 17.587], [8.879, 2.819, 22.709], [0.954, 6.545, 16.371], [3.58, 4.564, 20.767], [3.582, 1.098, 18.64], [0.862, 1.069, 20.959], [6.44, 6.32, 22.767], [10.137, 9.825, 19.025], [10.056, 4.747, 13.544], [5.826, 1.887, 13.48], [5.984, 3.126, 17.335], [0.043, 4.474, 16.972], [7.157, 8.131, 13.981], [6.697, 4.428, 11.437], [8.516, 5.774, 13.149], [9.128, 9.841, 14.486], [2.738, 2.608, 12.838], [1.932, 6.826, 18.176], [10.175, 1.099, 16.996], [10.134, 2.836, 14.57], [9.31, 7.512, 13.208], [6.853, 9.648, 11.603], [9.158, 1.287, 13.627], [5.196, 6.218, 14.084], [-0.019, 6.376, 14.642], [3.49, 7.746, 15.289]]}, "run_times": ["melt and quench of 2 cells with the learned potential PET-MAD, 64 runs (162 atoms): 2,001 to 4,975 s each on 4 vCPUs (AMD EPYC, Intel Xeon).", "r²SCAN relaxation, 128 runs (162 atoms): 108 to 693 s each on 16 vCPUs (AMD EPYC, Intel Xeon).", "HSE06 single point, 4 runs (162 atoms): 415 to 692 s each on 16 vCPUs (AMD EPYC)."]}